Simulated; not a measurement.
{"formula": "SnGeO4", "space_group": "I4_1md", "property": "point defect", "of": {"defect": "O vacancy", "site": ["O", "8b", 0, 0.1944, 0.7327]}, "method": {"name": "r²SCAN supercell at one k-point, searched from several starting structures in PBEsol, corrected for its size, and set against HSE06's band edges", "program": "VASP 6.6.1, with our DFT code for the band edges and the permittivity, and pydefect 0.10.1 for the correction", "known_error": "Seven anion vacancies' levels were 0.6 eV from measured ones on average; formation energies were 0.5 eV off for Schottky and Frenkel pairs, nearly all in halides, and a like calculation of neutral oxygen vacancies was 0.8 eV off."}, "notes": ["The remaining notes are on the crystal's structure and ground state.", "The gap of an oxide of Zn, Cd, In or tetravalent Sn in r²SCAN is often half the real one."], "caution": "Some of these results are doubtful; see the notes after them.", "values": {"host_band_gap_eV": 3.06, "stable_charges": null, "transition_levels": [{"charges": "+2/+1", "above_valence_band_eV": null, "below_conduction_band_eV": null}, {"charges": "+1/0", "above_valence_band_eV": null, "below_conduction_band_eV": null}], "formation_energy_with_fermi_level_at_valence_band_top_eV": {"+2": -3.26, "+1": null, "0": 1.69}, "formation_energy_with_fermi_level_in_mid_gap_eV": null, "growth_for_these_energies": {"favours_the_defect": "most", "chemical_potentials_from_elements_at_0_K_eV": {"O": -2.73}, "in_equilibrium_with": ["the phases into which the crystal would decompose, in its place", "elemental Ge", "solid GeO₂ from the Materials Project"]}, "opposite_growth": {"chemical_potentials_from_elements_at_0_K_eV": {"O": -1.1}, "in_equilibrium_with": ["the phases into which the crystal would decompose, in its place", "O₂ gas at 1000 K and 1 bar"], "adds_to_formation_energy_eV": 1.63}, "unpaired_electrons": {"+2": 0, "+1": 1, "0": 0}}, "structure": {"cell": {"a": 6.506, "c": 6.074}, "sites": [["Sn", "4a", 0, 0, 0], ["Ge", "4a", 0, 0, 0.497], ["O", "8b", 0, 0.1902, 0.2671], ["O", "8b", 0, 0.1944, 0.7327]], "relaxed_in": "r²SCAN", "starting_structure": "a calculated one from the Alexandria database"}, "ground_state": {"method": "r²SCAN", "program": "our DFT code", "energy_above_hull_meV_per_atom": 50, "magnetic_order": "none"}, "notes_on_the_results": {"notes": ["Charges from +2 to 0 were calculated, in a supercell of 96 atoms whose images lie 11.0 Å apart. There, at one mean-value k-point, away from Γ, VASP relaxed eight defect structures with PBEsol, and then, with r²SCAN, the best at each charge that the defect held. A relaxation stops, often at its first step in the second functional, once it is predicted to gain under 4 meV more in the first or 8 meV in the second, and that gain is counted. One that runs out of steps may have up to 50 meV left. The size correction (after Kumagai and Oba) uses a static permittivity of 10.1 to 17.8 by axis. Of two sites it is on the one that is lowest at a charge of +2, by 0.24 eV in PBEsol. Its other charges were started only there, and on another site its levels may differ.", "Aligned by the mean electrostatic potential, HSE06's valence-band top lies 0.91 eV below r²SCAN's, and its conduction-band bottom 0.25 eV above r²SCAN's, whose gap is 1.90 eV with the supercell's settings. These values leave out spin–orbit coupling, which hardly changes the ground state's gap. Unless it is said below, a deep level stays put while those edges move, so its depth changes by that edge's shift.", "The charges' crossing (+2/0) lies 2.47 eV above the valence-band top.", "At a charge of +2, its 2 nearest Ge (at first 1.91 to 1.99 Å away) move about 0.25 Å outwards, and its nearest Sn (at first 2.06 Å away) moves about 0.15 Å outwards. At a charge of 0, its 2 nearest Ge (at first 1.91 to 1.99 Å away) move by up to 0.3 Å outwards, and its nearest Sn (at first 2.06 Å away) moves about 0.2 Å inwards. At a charge of +1 the defect has the localised electron. 23% of its orbital is on one Sn, with 13% on one O and 9% on one Ge nearby. The Sn's 5 bonds to O, of 1.96 to 2.00 Å, lengthen by between 0.03 and 0.10 Å. At one O, the angle between its two bonds closes from 127° to 105°. Another bond of 2.41 Å, between one Ge and one O, shortens by 0.37 Å.", "These energies put the crystal 50 meV per atom above its competing phases of other formulas, so it is taken as level with them, which narrows the chemical potentials' range or fixes them.", "The following capture's numbers are only for information, and aren't settled, since the energy of one of its two charges isn't. At a charge of +1 the defect can capture a hole from the valence-band top, which frees 2.34 eV. The atoms then move, by 3.3 amu^½ Å in mass-weighted distance, and give 1.29 eV to phonons, so the emission peaks at 1.05 eV. Of that relaxation, 0.36 eV is the correction for the cell's size, mostly for the ions' polarisation beyond it. The motion and its forces are only those within the cell. By the forces that set off that motion, the phonons' mean energy is 52 meV, and so the Huang–Rhys factor is 25. That makes the band 0.61 eV wide at half its height in the cold, and 0.70 eV at 300 K. The two states' parabolas cross 0.21 eV up, which is the classical barrier to capture without light. Any error in HSE06's gap passes into these energies.", "No run was made at a negative charge, since the search stops where PBEsol shows no level of the defect's own for more electrons, so such a state isn't ruled out.", "At a charge of +1 the electron is loosely trapped. In our tests such ones came out up to 1.1 eV deeper than in HSE06, so that charge's energy and levels aren't settled. That charge may be the lowest in mid-gap, so the energy there isn't settled.", "These numbers aren't settled, and are only for information. The charges that came out stable are +2, +1 and 0. With the Fermi level at the valence-band top, the formation energy came out at −0.91 eV at a charge of +1. A localised carrier's energy is from an orbital of the distorted cell without it, and moves with its band edge from r²SCAN to HSE06. Counted from the valence-band top, the runs put the level (+2/+1) at 2.34 eV and the level (+1/0) at 2.60 eV. In mid-gap the formation energy came out at −0.20 eV.", "O₂ is taken as no richer than at 1000 K and 1 bar, and all else is at 0 K. With the Fermi level less than 1.63 eV above the valence-band top its energy is below zero, so it would form until it had pushed the Fermi level back.", "HSE06 often makes so wide a gap too narrow, by a few tenths of an eV or, in the widest, by over 2 eV, so levels may lie further from one edge or both than is given, and one just inside the true gap may be missed. The edges' error also passes into the formation energies of charged states, and of those with a shallow or localised carrier."]}, "run_times": {"this_property": ["Our DFT code, r²SCAN single point (12 atoms, 4×4×4 k-mesh): 8 s on 4 vCPUs (AMD EPYC).", "Our DFT code, HSE06 single point (12 atoms, 4×4×4 k-mesh): 16 s on 16 vCPUs (AMD EPYC).", "Our DFT code, r²SCAN single point with band energies (12 atoms, 192 k-points, bands at 4 k-points): 11 s on 4 vCPUs (AMD EPYC).", "Our DFT code, r²SCAN DFPT Γ-point phonons, permittivity and Born charges with their ground state (12 atoms, 5×5×5 k-mesh, further k-points of its own for the field's response): 35 s on 16 vCPUs (AMD EPYC).", "pydefect, finite-size charge corrections, 14 runs: 2 to 5 s each on 4 vCPUs, summing to 46 s.", "Its runs, timed or not, include those on the perfect crystal, and any on an element, but not those behind its hull of competing phases."]}}